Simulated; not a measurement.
{"formula": "NiP2S6", "space_group": "C2", "property": "phonon spectrum", "method": {"name": "harmonic phonons by finite displacements in r²SCAN+rVV10", "program": "The DFT code for the forces and phonopy 4.13 for the dynamical matrices, with our own scripts for the force constants, their interpolation and the sums", "known_error": "In our tests of r²SCAN on insulators without moments, the highest optical frequency at Γ, without any longitudinal shift, was typically 1.3% from the measured one (91 crystals) and the entropy at 298 K 1.2% (62), with nine in ten within about 6 and 4%, but one soft polar mode was 30% too low. Those tests had phonopy's usual interpolation, and not this one, which hasn't been tested against measurement. It's least sure for the softest sound waves, which it can make too stiff or too soft, and so for the displacements, above all in layers, chains or molecules."}, "notes": ["The force constants are from frozen waves at 6 distinct wavevectors, on a superlattice that is at least 11 Å across.", "The LO–TO splitting is from Born charges and ε∞ found by perturbation theory with r²SCAN.", "The optical frequencies at Γ are without the shift of the longitudinal modes.", "The sums over the modes are given whether or not the crystal survives to each temperature, and leave out anharmonicity and thermal expansion.", "An instability between the calculated wavevectors could be missed, as could a weak one to a uniform strain.", "The Debye temperature is that of a Debye spectrum with the same mean frequency, and can lie far from the usual one, which rests on the sound waves.", "Wavevectors q are in the reciprocal axes of the conventional cell. After ≡ comes the shortest equivalent one."], "caution": "Some of these results are doubtful; see the notes after them.", "values": {"has_imaginary_modes": false, "highest_frequency_cm-1": 588, "optical_frequencies_at_gamma_cm-1": [104, 108, 148, 154, 158, 175, 186, 205, 208, 227, 228, 270, 275, 275, 299, 302, 326, 378, 429, 551, 552, 578, 582, 584], "highest_longitudinal_frequency_at_gamma_cm-1": 588, "frequencies_at_zone_boundary_cm-1": {"q = (0, 0, 1/2)": [20, 29, 62, 105, 107, 150, 151, 158, 170, 185, 205, 207, 227, 228, 265, 272, 275, 301, 301, 328, 378, 429, 549, 555, 579, 581, 583], "q = (1, 0, 0) ≡ (0, 1, 0)": [56, 83, 97, 127, 139, 145, 151, 161, 165, 170, 185, 214, 222, 233, 253, 253, 279, 308, 313, 318, 379, 443, 546, 562, 573, 578, 587], "q = (1/2, 1/2, 0)": [64, 86, 99, 129, 138, 141, 146, 160, 167, 172, 184, 214, 219, 236, 253, 257, 279, 303, 313, 321, 378, 444, 545, 562, 575, 576, 586], "q = (1/2, 1/2, 1/2)": [68, 89, 97, 123, 139, 145, 146, 158, 166, 172, 185, 214, 216, 237, 252, 255, 279, 306, 312, 322, 381, 444, 547, 563, 573, 576, 587], "q = (1, 0, 1/2) ≡ (0, 1, 1/2)": [77, 90, 95, 127, 136, 142, 145, 157, 167, 171, 183, 215, 217, 238, 251, 259, 277, 306, 314, 320, 379, 444, 549, 561, 575, 575, 587]}, "dispersion_cm-1": {"(ζ, 0, 0)": {"ζ = 0": [0, 0, 0, 105, 108, 148, 154, 158, 175, 186, 205, 208, 228, 230, 270, 275, 275, 302, 302, 326, 378, 429, 551, 555, 582, 583, 584], "ζ = 1/2*": [66, 92, 109, 124, 132, 140, 147, 151, 166, 179, 185, 212, 219, 236, 253, 261, 281, 301, 312, 321, 378, 444, 547, 560, 574, 578, 586], "ζ = 1": [56, 83, 97, 127, 139, 145, 151, 161, 165, 170, 185, 214, 222, 233, 253, 253, 279, 308, 313, 318, 379, 443, 546, 562, 573, 578, 587]}, "(0, ζ, 0)": {"ζ = 0": [0, 0, 0, 104, 109, 148, 154, 158, 175, 186, 205, 208, 227, 231, 270, 275, 275, 299, 304, 326, 378, 429, 552, 555, 578, 582, 588], "ζ = 1/2*": [33, 59, 95, 117, 118, 138, 152, 153, 168, 188, 204, 213, 222, 224, 259, 264, 280, 304, 309, 321, 379, 437, 550, 558, 575, 581, 586], "ζ = 1": [56, 83, 97, 127, 139, 145, 151, 161, 165, 170, 185, 214, 222, 233, 253, 253, 279, 308, 313, 318, 379, 443, 546, 562, 573, 578, 587]}, "(0, 0, ζ)": {"ζ = 0": [0, 0, 0, 104, 108, 148, 154, 158, 175, 186, 205, 208, 227, 228, 270, 275, 275, 299, 302, 327, 378, 429, 551, 552, 578, 582, 584], "ζ = 1/4*": [15, 21, 43, 104, 108, 150, 151, 159, 172, 186, 206, 207, 227, 228, 268, 273, 275, 300, 301, 328, 378, 429, 550, 554, 578, 582, 583], "ζ = 1/2": [20, 29, 62, 105, 107, 150, 151, 158, 170, 185, 205, 207, 227, 228, 265, 272, 275, 301, 301, 328, 378, 429, 549, 555, 579, 581, 583]}}, "density_of_states": {"bin_width_cm-1": 40, "percent_of_modes": [1, 5, 8, 16, 10, 12, 10, 10, 3, 4, 1, 2, 0, 6, 13]}, "mean_frequency_cm-1": 279, "mean_frequency_by_element_cm-1": {"Ni": 219, "P": 405, "S": 246}, "debye_temperature_of_the_mean_frequency_K": 534, "widest_gap_cm-1": 99, "branch_groups": [{"branches": 17, "range_cm-1": [0, 284], "kinetic_energy_percent": {"S": 75, "P": 13, "Ni": 11}}, {"branches": 3, "range_cm-1": [299, 328], "kinetic_energy_percent": {"S": 61, "Ni": 35}}, {"branches": 1, "range_cm-1": [377, 381], "kinetic_energy_percent": {"S": 88, "P": 11}}, {"branches": 1, "range_cm-1": [429, 446], "kinetic_energy_percent": {"S": 76, "P": 24}}, {"branches": 2, "range_cm-1": [545, 563], "kinetic_energy_percent": {"P": 62, "S": 38}}, {"branches": 3, "range_cm-1": [571, 588], "kinetic_energy_percent": {"P": 68, "S": 31}}], "zero_point_energy_meV_per_atom": 51.8, "vibrational_free_energy_meV_per_atom": {"50 K": 52, "100 K": 49, "200 K": 37, "298 K": 16, "600 K": -88, "1000 K": -282}, "vibrational_entropy_J_per_K_mol_atoms": {"50 K": 1.9, "100 K": 6.8, "200 K": 16.7, "298 K": 24.5, "600 K": 40.3, "1000 K": 52.6}, "isochoric_heat_capacity_J_per_K_mol_atoms": {"50 K": 4.1, "100 K": 10.6, "200 K": 17.8, "298 K": 20.9, "600 K": 23.8, "1000 K": 24.5}, "isochoric_specific_heat_at_298_K_J_per_g_K": 0.602, "mean_on_site_force_constant_N_per_m": {"Ni": 192, "P": 370, "S": 151}, "rms_displacement_along_one_axis_at_298_K_Å": {"Ni": 0.09, "P": 0.095, "S": 0.11}, "rms_displacement_along_one_axis_at_0_K_Å": {"Ni": 0.042, "P": 0.047, "S": 0.055}, "rms_displacement_by_axis_at_298_K_Å": {"Ni": {"a": 0.08, "b": 0.083, "c": 0.104}, "P": {"a": 0.085, "b": 0.088, "c": 0.108}, "S": {"a": 0.1, "b": 0.102, "c": 0.126}}}, "structure": {"cell": {"a": 5.728, "b": 9.926, "c": 6.596, "beta": 106.27}, "sites": [["Ni", "2a", 0, 0, 0], ["P", "4c", 0.0551, 0.3331, 0.1691], ["S", "4c", 0.2288, 0.1539, 0.2425], ["S", "4c", 0.2325, 0.8471, 0.24], ["S", "4c", 0.23, 0.9988, 0.7608]], "relaxed_in": "r²SCAN+rVV10", "starting_structure": "a calculated one from the Alexandria database"}, "ground_state": {"method": "r²SCAN+rVV10", "program": "dft", "energy_above_hull_meV_per_atom": 104, "magnetic_order": "none"}, "notes_on_the_results": {"notes": ["For the interpolation, each force constant, apart from the dipoles' part, which is summed by Ewald's method, is shared among its pair's periodic images, with weights that fall as the seventh power of their distance, and the shares are then adjusted to meet Born and Huang's conditions of rotational invariance and zero stress. That leaves the modes at the superlattice's own wavevectors as they were calculated.", "The zone's boundary is listed only where a wave doubles the cell. The softest mode there has 62% of its kinetic energy on S, 20% on P and 19% on Ni, and moves the atoms mostly along b.", "The displacements are rough, since they rest on long waves that slide layers, chains or molecules past one another.", "The dispersion's lines are in the reciprocal axes of the conventional cell, and run from Γ up to the wave that doubles the primitive cell. A point with * is interpolated, which is least sure for the lowest branches, and can make a real mode imaginary, or an imaginary one real. At ζ = 0 the longitudinal modes have their shift for that direction.", "The remaining notes are on the crystal's structure and ground state.", "In r²SCAN+rVV10, a gap as narrow as this crystal's is often half the real one, or less."]}, "run_times": {"this_property": ["r²SCAN+rVV10 single point, 125 runs: from 6 s (9 atoms, 360 k-points) to 81 s (18 atoms, 180 k-points) on 16 vCPUs, summing to 55 min.", "r²SCAN DFPT permittivity and Born charges with their ground state (9 atoms, 245 k-points, further k-points of its own for the field's response): 33 s on 16 vCPUs (Intel Xeon).", "phonopy, phonon spectrum and thermal properties from given force constants (9 atoms): 5 s on 4 vCPUs (Intel Xeon).", "phonopy, phonon spectrum and thermal properties from given force constants (9 atoms): 46 s on 1 vCPU (Intel Xeon).", "phonopy, phonon density of states from given force constants (9 atoms): 20 s on 1 vCPU (Intel Xeon).", "phonopy, phonon dispersion from given force constants (9 atoms): 1 s on 1 vCPU (Intel Xeon).", "Together these used 15 vCPU-hours."]}}